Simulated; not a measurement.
{"formula": "CuMnIO6", "space_group": "P4_2nm", "property": "band gap", "method": {"name": "HSE06, without phonons or spin–orbit coupling, but for the values that name the coupling", "program": "dft", "known_error": "In our tests on 44 magnetic insulators of 3d metals, HSE06 missed the measured gap, mostly an edge of absorption, by 0.7 eV on average, and was usually too wide."}, "notes": ["HSE06 can hold up moments and open a false gap in a compound that is really a metal, as many with one d electron or a mixed valence are.", "That is with the moments along c, and is only an estimate, since a magnet's band edges may be other states in the two methods.", "The remaining notes are on the crystal's structure and ground state.", "r²SCAN can choose the wrong magnetic order, or give one to a crystal that really has none."], "values": {"band_gap_eV": 1.74, "gap_type": "indirect", "valence_top_at": "X", "conduction_bottom_at": "Γ", "least_direct_gap_eV": 2.0, "least_direct_gap_at": "R", "band_gap_with_spin_orbit_eV": 1.74}, "structure": {"cell": {"a": 4.663, "c": 8.899}, "sites": [["Cu", "2a", 0, 0, 0], ["Mn", "2a", 0, 0, 0.3308], ["I", "2a", 0, 0, 0.6669], ["O", "4c", 0.185, 0.185, 0.5004], ["O", "4c", 0.1925, 0.1925, 0.8256], ["O", "4c", 0.2058, 0.2058, 0.1693]], "relaxed_in": "r²SCAN", "starting_structure": "a calculated one from the Alexandria database"}, "ground_state": {"method": "r²SCAN", "program": "dft", "energy_above_hull_meV_per_atom": 95, "band_gap_eV": 0.29, "band_gap_with_spin_orbit_eV": 0.29, "magnetic_order": "antiferromagnetic"}, "notes_on_the_results": {"notes": ["Spin–orbit coupling doesn't change the gap in r²SCAN on this structure, and so is taken not to change HSE06's.", "The coupling changes the ground state's gap by at most a third, and on average narrows its direct gaps by under a third of the least one, so the bands are taken not to be inverted by it."]}, "run_times": {"this_property": ["HSE06 single point with band energies (18 atoms, 75 k-points, bands at 8 k-points, spin-polarised): 2.1 min on 16 vCPUs (Intel Xeon)."]}}